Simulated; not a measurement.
{"material": "amorphous ZrO₂ on monolayer MoSe₂", "family": "amorphous insulators on monolayer channels", "design": {"channel": "MoSe2", "host": "Zr", "guest": null, "share": 0.3, "nitrogen": 0}, "what": "one periodic stack of amorphous ZrO₂ and monolayer MoSe₂, with two interfaces", "formula": "Mo12Zr39H8O82Se24", "method": "A stack is periodic, with one perfect trigonal prismatic sheet of 12 formula units between the two faces of a film of the insulator. The film was melted and quenched alone by the learned potential PET-MAD, with every mass set to 25 u, and four hydrogens on each face, which extra anions balance (two H₂O in an oxide). Restraints kept it within 21 Å, the anions apart, and each hydrogen on an anion near its face. That potential, with D3's dispersion, laid the sheet on the film and set the stack's height. Then r²SCAN+rVV10 relaxed its atoms for up to about eight steps at Γ, and r²SCAN at one other k-point lined up the sheet and the film's middle by the potentials at their atoms. The insulator's edges are medians over 6 cells of the glass alone, which PET-MAD quenched and r²SCAN relaxed. They are from PBE0 with 1/ε∞ of exact exchange, in one snapshot of PET-MAD's zero-point and 300 K vibrations. The sheet is cut from the 2H crystal, as r²SCAN+rVV10 relaxes that. Its edges are the free sheet's in HSE06, each moved as spin–orbit coupling moves r²SCAN's. The code is our DFT code, but for the crystal, the spin–orbit shifts and the glass's ε∞, which are VASP's.", "check_against_measurements": {"summary": "This method failed its check, against 20 barriers for holes by photoemission on MoS₂ and WS₂ of one or more layers. A change of insulator was 1.31 eV off (root mean square), where 0.5 was allowed and predicting no change gives 1.28. The values were 1.0 eV off, and the worst, one each of TiO₂ and ZnO, 2.5 eV. Three changes of channel on silica were 0.95 eV off, against 0.57. Six conduction edges by internal photoemission were from 0.4 eV too low to 1.4 eV too high. These figures are from before hydrogen was tethered to the anions in the melt. The channel's gap, which the barrier for electrons subtracts, is unchecked, as are the density, the permittivity and the bonds.", "properties": {}}, "caveats": ["The barriers rest on the dipoles of the film's faces, which the potential and the assumed amount of hydrogen set, and the standard errors leave that out. The potential feels no long-range field, and nothing keeps a film unpolarised. So a stack's barriers are for the film's middle, between faces whose own can differ by 2 eV. An insulator that is grown on a sheet may meet it quite differently, and its screening of the sheet's gap isn't included.", "A stack has a gap if r²SCAN gives it over 0.3 eV at its one k-point. The others are averaged in, and the mean is unsound if they are the majority.", "By our own rule, a cell is partly crystallised if its cations' strongest Bragg peak is over half a perfect crystal's. Glassy ones have 0.15 to 0.4 of it, and some lie between.", "The hybrid's gaps of these glasses can miss those of real films by about 2 eV either way. Silica's is 9.9 eV against a measured 8.9 (Afanas'ev and Stesmans, 2000).", "The quick quench leaves defects in some films, such as molecules of water, or silicon with under four anions."], "this_stack": {"electron_barrier_ev": 1.585, "hole_barrier_ev": 2.064, "r2scan_gap_at_one_k_point_ev": 2.003}, "mean_of_all_stacks": {"electron_barrier_ev": 1.47, "hole_barrier_ev": 2.178, "percent_with_a_gap": 100.0}, "partly_crystallised": false, "strongest_bragg_peak_of_the_cations": 0.224, "closest_pair_across_without_hydrogen": {"atoms": "Se–O", "angstrom": 3.01}, "hydrogens_on_no_anion": 0, "oxygens_with_two_or_more_hydrogens": 1, "quench_ps": 14.7, "structure_from_learned_potential": {"lattice_angstrom": [[11.46, 0.0, 0.0], [-5.73, 9.924, 0.0], [0.0, 0.0, 25.136]], "sites_fractional": [["Mo", 0.1572, 0.667, 0.0679], ["Se", 0.8258, 0.3341, 0.0016], ["Se", 0.8249, 0.3348, 0.1329], ["Mo", 0.3248, 0.0009, 0.068], ["Se", 0.9919, 0.6674, 0.0011], ["Se", 0.9896, 0.668, 0.1329], ["Mo", 0.1584, 0.1688, 0.0668], ["Se", 0.8244, 0.8342, 0.0002], ["Se", 0.8215, 0.832, 0.131], ["Mo", 0.3244, 0.5007, 0.0668], ["Se", 0.9915, 0.1681, 0.001], ["Se", 0.9906, 0.1662, 0.1327], ["Mo", 0.4905, 0.8339, 0.0675], ["Se", 0.1577, 0.5016, 0.0014], ["Se", 0.1582, 0.5005, 0.1333], ["Mo", 0.4915, 0.3349, 0.0667], ["Se", 0.1587, 0.0011, 0.0014], ["Se", 0.1577, 0.0015, 0.1319], ["Mo", 0.6564, 0.666, 0.0655], ["Se", 0.3249, 0.3347, 0.0007], ["Se", 0.3247, 0.3346, 0.1326], ["Mo", 0.824, 0.0004, 0.0665], ["Se", 0.4894, 0.6682, 0.0008], ["Se", 0.4916, 0.6667, 0.1324], ["Mo", 0.6586, 0.1679, 0.0673], ["Se", 0.3233, 0.8346, 0.0032], ["Se", 0.3244, 0.8339, 0.1339], ["Mo", 0.8246, 0.5007, 0.0667], ["Se", 0.49, 0.166, 0.0022], ["Se", 0.4925, 0.169, 0.1331], ["Mo", 0.9901, 0.8336, 0.0665], ["Se", 0.658, 0.4994, 0.0002], ["Se", 0.6578, 0.5016, 0.1321], ["Mo", 0.9919, 0.3345, 0.0674], ["Se", 0.6565, 0.0006, 0.0011], ["Se", 0.6585, 0.0009, 0.133], ["Zr", 0.5321, 0.6294, 0.796], ["Zr", 0.7153, 0.8347, 0.5879], ["O", 0.1399, 0.4376, 0.7844], ["O", 0.8817, 0.8496, 0.5517], ["Zr", 0.948, 0.9489, 0.3086], ["O", 0.6495, 0.0153, 0.7214], ["Zr", 0.8785, 0.3718, 0.6772], ["O", 0.3561, 0.154, 0.3736], ["O", 0.696, 0.4702, 0.4437], ["O", 0.6072, 0.2244, 0.4056], ["O", 0.4742, 0.0024, 0.6453], ["O", 0.3257, 0.6519, 0.6439], ["O", 0.2937, 0.6399, 0.4489], ["O", 0.1999, 0.1615, 0.476], ["O", 0.1441, 0.095, 0.6397], ["Zr", 0.7095, 0.3597, 0.5033], ["O", 0.5623, 0.039, 0.814], ["Zr", 0.3486, 0.205, 0.7958], ["O", 0.0454, 0.8651, 0.4344], ["Zr", 0.6884, 0.6346, 0.3866], ["O", 0.6433, 0.7918, 0.6669], ["O", 0.6654, 0.1623, 0.5204], ["Zr", 0.5092, 0.5883, 0.6657], ["O", 0.5728, 0.7405, 0.3973], ["O", 0.8078, 0.4582, 0.7876], ["O", 0.065, 0.4146, 0.6393], ["O", 0.3744, 0.9475, 0.546], ["Zr", 0.3375, 0.2496, 0.6506], ["Zr", 0.6867, 0.9601, 0.7893], ["O", 0.8349, 0.2015, 0.6328], ["Zr", 0.016, 0.5125, 0.7969], ["O", 0.8141, 0.5068, 0.6794], ["O", 0.0848, 0.4152, 0.5155], ["O", 0.1596, 0.8187, 0.6431], ["O", 0.3602, 0.1682, 0.7184], ["O", 0.545, 0.4216, 0.662], ["O", 0.6092, 0.802, 0.5115], ["O", 0.4943, 0.2705, 0.4937], ["Zr", 0.7359, 0.5405, 0.6107], ["O", 0.8869, 0.024, 0.7469], ["Zr", 0.0707, 0.7411, 0.3795], ["O", 0.0932, 0.9093, 0.3361], ["O", 0.6568, 0.6148, 0.727], ["Zr", 0.6836, 0.0064, 0.4897], ["O", 0.0008, 0.0631, 0.389], ["Zr", 0.031, 0.9017, 0.6135], ["O", 0.2539, 0.6896, 0.5496], ["O", 0.7213, 0.7991, 0.7893], ["Zr", 0.4965, 0.328, 0.4128], ["O", 0.8847, 0.0897, 0.5093], ["O", 0.8895, 0.9747, 0.638], ["O", 0.2718, 0.8379, 0.3889], ["O", 0.4896, 0.7876, 0.8023], ["O", 0.0807, 0.6828, 0.4649], ["O", 0.0936, 0.1733, 0.3065], ["O", 0.3314, 0.8928, 0.7385], ["Zr", 0.2041, 0.4841, 0.7043], ["O", 0.8346, 0.292, 0.3416], ["O", 0.6557, 0.2603, 0.8937], ["Zr", 0.4555, 0.0308, 0.3881], ["O", 0.3283, 0.0381, 0.8298], ["Zr", 0.7955, 0.421, 0.3795], ["O", 0.126, 0.9212, 0.545], ["Zr", 0.3183, 0.0995, 0.5238], ["O", 0.6588, 0.2486, 0.6839], ["O", 0.1401, 0.7158, 0.8038], ["Zr", 0.2278, 0.498, 0.5749], ["Zr", 0.7296, 0.2539, 0.8248], ["O", 0.0051, 0.8475, 0.7269], ["O", 0.8546, 0.7349, 0.6424], ["O", 0.3425, 0.7834, 0.8912], ["Zr", 0.9274, 0.7535, 0.4956], ["Zr", 0.1309, 0.7797, 0.7252], ["Zr", 0.9457, 0.2031, 0.3534], ["O", 0.1259, 0.2606, 0.5713], ["O", 0.8304, 0.5727, 0.5392], ["O", 0.5714, 0.2415, 0.7782], ["Zr", 0.1622, 0.0477, 0.4037], ["O", 0.8646, 0.6305, 0.3669], ["Zr", 0.4671, 0.6408, 0.4667], ["Zr", 0.2939, 0.8167, 0.4779], ["O", 0.6598, 0.9776, 0.5791], ["O", 0.9281, 0.4002, 0.8644], ["O", 0.6126, 0.6206, 0.5931], ["Zr", 0.5175, 0.0754, 0.7242], ["O", 0.8979, 0.3117, 0.7497], ["O", 0.4925, 0.4139, 0.7896], ["O", 0.0663, 0.3194, 0.4185], ["O", 0.8689, 0.3953, 0.4541], ["O", 0.0071, 0.3361, 0.2717], ["O", 0.6208, 0.4379, 0.3512], ["O", 0.8279, 0.1374, 0.8273], ["O", 0.0703, 0.5729, 0.7153], ["Zr", 0.6476, 0.4224, 0.7362], ["O", 0.0295, 0.5433, 0.3718], ["O", 0.4915, 0.5924, 0.8729], ["Zr", 0.0798, 0.5011, 0.4438], ["O", 0.1048, 0.2683, 0.7057], ["Zr", 0.6438, 0.1401, 0.6036], ["O", 0.4033, 0.1863, 0.5948], ["O", 0.7114, 0.3502, 0.5872], ["Zr", 0.0631, 0.2275, 0.4915], ["O", 0.4962, 0.9288, 0.4493], ["O", 0.3148, 0.4235, 0.6431], ["Zr", 0.3601, 0.8759, 0.8235], ["Zr", 0.3244, 0.8241, 0.6114], ["Zr", 0.0097, 0.1836, 0.6349], ["O", 0.7618, 0.054, 0.4113], ["O", 0.8247, 0.0389, 0.3072], ["O", 0.4836, 0.4981, 0.4256], ["O", 0.3959, 0.5657, 0.734], ["O", 0.5295, 0.9643, 0.3334], ["O", 0.3126, 0.0068, 0.456], ["O", 0.172, 0.1968, 0.8065], ["Zr", 0.8192, 0.8297, 0.713], ["Zr", 0.0114, 0.2055, 0.7797], ["O", 0.7653, 0.7971, 0.3328], ["O", 0.373, 0.5181, 0.5302], ["Zr", 0.6635, 0.9142, 0.3562], ["O", 0.9685, 0.9225, 0.2327], ["O", 0.774, 0.7267, 0.4544], ["H", 0.0407, 0.9197, 0.2146], ["H", 0.9346, 0.3516, 0.2845], ["H", 0.968, 0.274, 0.2423], ["H", 0.1255, 0.2168, 0.2726], ["H", 0.9312, 0.3853, 0.9019], ["H", 0.4871, 0.5222, 0.8952], ["H", 0.5717, 0.1925, 0.9087], ["H", 0.3796, 0.7253, 0.8974]]}, "structure_after_r2scan": {"lattice_angstrom": [[11.46, 0.0, 0.0], [-5.73, 9.924, 0.0], [0.0, 0.0, 25.136]], "sites_fractional": [["Mo", 0.1478, 0.7044, 0.065], ["Se", 0.8147, 0.3708, 0.9992], ["Se", 0.8147, 0.3708, 0.1314], ["Mo", 0.3138, 0.0372, 0.0659], ["Se", 0.981, 0.7039, 0.9988], ["Se", 0.9812, 0.7045, 0.1309], ["Mo", 0.1479, 0.2043, 0.0648], ["Se", 0.8139, 0.8703, 0.9982], ["Se", 0.8123, 0.8699, 0.1304], ["Mo", 0.3143, 0.5375, 0.0646], ["Se", 0.9811, 0.2044, 0.9986], ["Se", 0.9804, 0.2032, 0.1309], ["Mo", 0.4803, 0.8708, 0.065], ["Se", 0.1477, 0.5379, 0.9986], ["Se", 0.1483, 0.5378, 0.131], ["Mo", 0.4811, 0.3708, 0.0652], ["Se", 0.148, 0.0372, 0.9989], ["Se", 0.1472, 0.038, 0.1308], ["Mo", 0.6471, 0.7036, 0.0644], ["Se", 0.3147, 0.3706, 0.9987], ["Se", 0.3144, 0.371, 0.1309], ["Mo", 0.8134, 0.0366, 0.0644], ["Se", 0.4807, 0.7048, 0.9988], ["Se", 0.4811, 0.7038, 0.1308], ["Mo", 0.6481, 0.2039, 0.0651], ["Se", 0.3138, 0.8724, 0.9995], ["Se", 0.314, 0.8702, 0.1317], ["Mo", 0.8145, 0.5372, 0.0651], ["Se", 0.4796, 0.2027, 0.9999], ["Se", 0.4817, 0.2045, 0.1315], ["Mo", 0.9801, 0.8707, 0.0648], ["Se", 0.6477, 0.5364, 0.9987], ["Se", 0.6478, 0.5379, 0.131], ["Mo", 0.9814, 0.3711, 0.0651], ["Se", 0.6466, 0.0371, 0.9985], ["Se", 0.6477, 0.0368, 0.131], ["Zr", 0.5297, 0.6181, 0.7976], ["Zr", 0.7188, 0.8245, 0.5899], ["O", 0.138, 0.4237, 0.7853], ["O", 0.8859, 0.8407, 0.5529], ["Zr", 0.9566, 0.9411, 0.3068], ["O", 0.6507, 0.004, 0.7227], ["Zr", 0.8786, 0.361, 0.6757], ["O", 0.3632, 0.1424, 0.3749], ["O", 0.6979, 0.4593, 0.4449], ["O", 0.6145, 0.2152, 0.4084], ["O", 0.4731, 0.9922, 0.648], ["O", 0.3348, 0.6395, 0.6442], ["O", 0.2973, 0.6316, 0.45], ["O", 0.1994, 0.1487, 0.4767], ["O", 0.1492, 0.0863, 0.6371], ["Zr", 0.7128, 0.3494, 0.5045], ["O", 0.5651, 0.0305, 0.8148], ["Zr", 0.3512, 0.197, 0.7979], ["O", 0.0452, 0.8542, 0.4346], ["Zr", 0.6932, 0.6232, 0.3878], ["O", 0.6461, 0.782, 0.6688], ["O", 0.6672, 0.152, 0.5226], ["Zr", 0.5086, 0.5792, 0.667], ["O", 0.5762, 0.7276, 0.397], ["O", 0.8096, 0.448, 0.7895], ["O", 0.0677, 0.4033, 0.6387], ["O", 0.3763, 0.938, 0.5485], ["Zr", 0.3417, 0.2384, 0.652], ["Zr", 0.688, 0.9499, 0.7907], ["O", 0.8356, 0.1901, 0.6323], ["Zr", 0.017, 0.5025, 0.7965], ["O", 0.815, 0.4975, 0.6806], ["O", 0.0903, 0.406, 0.5154], ["O", 0.1636, 0.8065, 0.644], ["O", 0.3603, 0.1572, 0.7204], ["O", 0.5455, 0.4111, 0.664], ["O", 0.6144, 0.7904, 0.5133], ["O", 0.4968, 0.2596, 0.4951], ["Zr", 0.7347, 0.5295, 0.6118], ["O", 0.8856, 0.0099, 0.749], ["Zr", 0.074, 0.7305, 0.3797], ["O", 0.098, 0.8984, 0.3362], ["O", 0.6559, 0.6039, 0.7288], ["Zr", 0.6844, 0.9938, 0.4934], ["O", 0.0252, 0.0703, 0.3819], ["Zr", 0.0334, 0.8897, 0.6153], ["O", 0.2577, 0.6794, 0.551], ["O", 0.72, 0.787, 0.7914], ["Zr", 0.5009, 0.3184, 0.4145], ["O", 0.8875, 0.083, 0.5162], ["O", 0.8935, 0.9651, 0.6399], ["O", 0.275, 0.8327, 0.3912], ["O", 0.489, 0.7785, 0.8026], ["O", 0.0824, 0.6721, 0.4657], ["O", 0.0968, 0.1646, 0.2927], ["O", 0.3335, 0.8842, 0.7406], ["Zr", 0.2032, 0.4691, 0.7049], ["O", 0.8457, 0.2835, 0.3422], ["O", 0.6446, 0.2432, 0.8941], ["Zr", 0.4627, 0.0204, 0.3914], ["O", 0.3344, 0.0312, 0.8319], ["Zr", 0.7989, 0.4072, 0.3807], ["O", 0.1281, 0.9075, 0.5461], ["Zr", 0.3194, 0.0896, 0.5263], ["O", 0.6601, 0.2367, 0.6843], ["O", 0.1417, 0.706, 0.8044], ["Zr", 0.2336, 0.4864, 0.5752], ["Zr", 0.7294, 0.244, 0.8272], ["O", 0.008, 0.839, 0.7239], ["O", 0.8512, 0.7239, 0.6422], ["O", 0.3475, 0.7728, 0.893], ["Zr", 0.9301, 0.7432, 0.4969], ["Zr", 0.1344, 0.7706, 0.726], ["Zr", 0.9714, 0.2093, 0.3459], ["O", 0.1331, 0.2541, 0.5709], ["O", 0.8294, 0.5626, 0.5401], ["O", 0.5739, 0.2333, 0.7791], ["Zr", 0.1704, 0.0352, 0.4047], ["O", 0.8688, 0.6171, 0.3694], ["Zr", 0.4723, 0.6327, 0.467], ["Zr", 0.294, 0.8062, 0.4805], ["O", 0.6532, 0.9613, 0.5824], ["O", 0.9268, 0.3901, 0.865], ["O", 0.6114, 0.6103, 0.5947], ["Zr", 0.5199, 0.0657, 0.7262], ["O", 0.9009, 0.3042, 0.7477], ["O", 0.4948, 0.4044, 0.7918], ["O", 0.0666, 0.3082, 0.4182], ["O", 0.874, 0.388, 0.4553], ["O", 0.0206, 0.3483, 0.2709], ["O", 0.6257, 0.4259, 0.3525], ["O", 0.8306, 0.1306, 0.8277], ["O", 0.0759, 0.5646, 0.7155], ["Zr", 0.6509, 0.4149, 0.7379], ["O", 0.0396, 0.5361, 0.3719], ["O", 0.4782, 0.5796, 0.8737], ["Zr", 0.0847, 0.4917, 0.4443], ["O", 0.1023, 0.2535, 0.7053], ["Zr", 0.6417, 0.1288, 0.6053], ["O", 0.412, 0.1777, 0.5963], ["O", 0.7173, 0.342, 0.589], ["Zr", 0.0636, 0.2164, 0.4923], ["O", 0.4964, 0.9157, 0.4534], ["O", 0.3151, 0.4098, 0.6445], ["Zr", 0.3616, 0.8661, 0.8254], ["Zr", 0.3304, 0.8133, 0.6128], ["Zr", 0.0109, 0.1742, 0.633], ["O", 0.763, 0.0313, 0.4181], ["O", 0.8349, 0.0348, 0.3104], ["O", 0.4862, 0.4869, 0.4264], ["O", 0.3937, 0.5521, 0.7356], ["O", 0.54, 0.9574, 0.3372], ["O", 0.3165, 0.9986, 0.4587], ["O", 0.1728, 0.1857, 0.8063], ["Zr", 0.8193, 0.819, 0.7146], ["Zr", 0.0115, 0.194, 0.7796], ["O", 0.7781, 0.7921, 0.3357], ["O", 0.3778, 0.5076, 0.5299], ["Zr", 0.6753, 0.9069, 0.359], ["O", 0.9616, 0.8882, 0.2332], ["O", 0.7755, 0.7147, 0.4558], ["H", 0.0288, 0.882, 0.2127], ["H", 0.9443, 0.3602, 0.2808], ["H", 0.0022, 0.3071, 0.2359], ["H", 0.1248, 0.1993, 0.2574], ["H", 0.9573, 0.3588, 0.8946], ["H", 0.4648, 0.505, 0.8954], ["H", 0.5529, 0.1786, 0.9032], ["H", 0.3783, 0.708, 0.8947]]}, "definitions": "The barrier for holes is the channel's valence edge less the insulator's, and that for electrons is the insulator's conduction edge less the channel's. By our own rule, the glass's valence edge passes over one filled level for every 20 anions, which in oxides usually puts it 0.2 to 0.7 eV under the highest, and with nitrogen can put it further. Its conduction edge passes over up to as many empty levels that are spread over fewer than ten atoms.", "run_times": ["r²SCAN and HSE06 on the channel in our DFT code, 2 runs (3 to 12 atoms): 10 to 58 s each on 16 vCPUs (AMD EPYC).", "melt, quench and vibrations of the glass with PET-MAD, 6 runs (99 atoms): 888 to 1,535 s each on 4 vCPUs (AMD EPYC, Intel Xeon).", "r²SCAN relaxation of the glass in our DFT code, 6 runs (99 atoms): 70 to 394 s each on 16 vCPUs (AMD EPYC, Intel Xeon).", "levels of the glass in our DFT code, once with HSE06 and twice with dielectric-dependent PBE0, 6 runs (99 atoms): 195 to 486 s each on 16 vCPUs (AMD EPYC, Intel Xeon).", "melt and quench of the film with PET-MAD, 16 runs (129 atoms): 1,413 to 2,103 s each on 4 vCPUs (AMD EPYC).", "relaxation of the sheet on the film with PET-MAD and D3, 16 runs (165 atoms): 474 to 759 s each on 4 vCPUs (AMD EPYC).", "r²SCAN+rVV10 relaxation of the stack in our DFT code, 16 runs (165 atoms): 70 to 221 s each on 16 vCPUs (AMD EPYC)."]}